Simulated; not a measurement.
{"formula": "Ni2VGe", "space_group": "P2_1/m", "property": "magnetic moments under pressure", "method": {"name": "r²SCAN, from cells of slightly less and more volume with the shape and atoms relaxed, at 0 K", "program": "dft", "known_error": "In our tests of r²SCAN on three strongly magnetic metals, the net moment's fall with pressure was within 12% of the measured one in two of them, but three times too small in YFe₂, and in 29 crystals whose d ln m/d ln V was 1 or more, another meta-GGA found no magnetic order in half, and typically differed by a factor of two in the rest."}, "notes": ["The remaining notes are on the crystal's structure and ground state.", "r²SCAN can give a metal moments that are too large, or that the real one lacks, and can choose the wrong order."], "structure": {"cell": {"a": 5.063, "b": 3.667, "c": 5.426, "beta": 101.99}, "sites": [["Ni", "2e", 0.1124, 0.25, 0.3325], ["Ni", "2e", 0.6097, 0.25, 0.3975], ["V", "2e", 0.683, 0.25, 0.8905], ["Ge", "2e", 0.1721, 0.25, 0.7757]], "relaxed_in": "r²SCAN", "starting_structure": "a calculated one from the Alexandria database"}, "values": {"log_moment_slope_with_log_volume": 3.88, "hydrostatic_bulk_modulus_GPa": 150}, "ground_state": {"method": "r²SCAN", "program": "dft", "energy_above_hull_meV_per_atom": 95, "magnetic_order": "antiferromagnetic"}, "notes_on_the_results": {"notes": ["With 2% less and more volume (steps of 0.02 in ln V), and the shape and atoms relaxed, in the same magnetic order, the pressure changes by +3.10 and −2.90 GPa, which is a bulk modulus of 150 GPa. Each 1% of volume changes a by 0.23%, b by 0.01% and c by 0.77%, and the angles too.", "The integral of the spin density's size, which is 0.55 μB per atom, changes by −8.18% when squeezed and by +7.35% when stretched, so d ln m/d ln V is 3.88."]}, "run_times": {"this_property": ["r²SCAN relaxation in a fixed cell, 9 runs (8 atoms, 840 k-points, spin-polarised): from 74 s to 2.0 min (both of those: 4 steps) on 16 vCPUs (Intel Xeon), summing to 14 min."]}}